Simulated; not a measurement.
{"material": "amorphous Al₀.₆Ti₀.₄O₁.₇ on Si", "family": "amorphous insulators on silicon, germanium and other cubic channels", "design": {"channel": "Si", "host": "Al", "guest": "Ti", "share": 0.4, "nitrogen": 0}, "what": "one periodic stack of amorphous Al₀.₆Ti₀.₄O₁.₇ and Si(001), with two interfaces", "formula": "Al28Ti19O96Si88", "method": "A stack is periodic, with two abrupt interfaces on Si(001), and has no native oxide, interlayer, hydrogen or fixed charge. The insulator has just enough extra anions to take the electrons of the faces' cut bonds. The insulator was melted and quenched between the faces by the learned potential PET-MAD, with every mass set to 25 u, under restraints that keep the channel whole, its back bonds free of anions, the anions apart and the film unpolarised. Then r²SCAN relaxed it for up to about eight steps at one k-point, with the channel's inner planes held, and lined up the two sides by the potentials at their atoms. The insulator's edges are medians over 6 cells of the glass alone, which PET-MAD quenched and r²SCAN relaxed. They are from PBE0 with 1/ε∞ of exact exchange, in one snapshot of PET-MAD's zero-point and 300 K vibrations. The channel's edges are HSE06's at r²SCAN's lattice, with the valence edge raised as spin–orbit coupling raises r²SCAN's. The code is our DFT code, but for the channel's lattice and spin–orbit shift and the glass's ε∞, which are VASP's.", "check_against_measurements": {"summary": "This method failed its check, against internal photoemission from one group on 12 channels and photoemission from seven groups on silicon. Between channels, a change in the insulator's conduction edge over the channel's valence edge was 0.68 eV off (root mean square), where 0.5 was allowed and predicting no change gives 0.70. A change of insulator was 0.69 eV off for electrons, against 0.64, and 0.87 for holes, against 0.92. Without silica, both were about twice as far off as predicting no change. Against internal photoemission, the conduction edges of insulators other than silica lay 0.5 eV too low on silicon, on average, and 0.5 eV too high on germanium. Barriers for holes were 0.7 eV too high on average, and Al₂O₃'s and HfO₂'s on silicon 0.9 to 2.3 eV too high. Nine of the alloy channels weren't compared, SiGe among them. The channel's gap, which the barrier for electrons subtracts, is unchecked, as are the density, the permittivity and the bonds.", "properties": {}}, "caveats": ["The potential feels no long-range field, and it sets where the ions near the interface end up, and so the interface's dipole. Melting eight pairs again in r²SCAN moved their mean barriers by up to 0.7 eV, and the standard errors leave that out.", "A stack has a gap if r²SCAN gives it over 0.3 eV at its one k-point. The others are averaged in, and the mean is unsound if they are the majority.", "By our own rule, a cell is partly crystallised if its cations' strongest Bragg peak is over half a perfect crystal's. Glassy ones have 0.15 to 0.4 of it, and some lie between.", "The hybrid's gaps of these glasses can miss those of real films by about 2 eV either way. Silica's is 9.9 eV against a measured 8.9 (Afanas'ev and Stesmans, 2000)."], "why_null": "On silicon, melts by this potential put the conduction edges of Al₂O₃, AlN and ZrO₂ 0.9 to 1.7 eV below those from internal photoemission, so such melts' barriers are left null where the cations are mostly Al or mostly Zr.", "against_photoemission": "This very pair wasn't compared. In the check's Al₂O₃ on Si, the insulator's conduction edge over the channel's valence edge is 1.37 eV below the median of 4 series of measurements (whose values span 0.6 eV), and the barrier for holes is 1.87 eV above the median of 6 series of measurements (whose values span 1.0 eV). This design may miss by another amount.", "this_stack": {"electron_barrier_ev": null, "hole_barrier_ev": null, "r2scan_gap_at_one_k_point_ev": 0.058}, "mean_of_all_stacks": {"electron_barrier_ev": null, "hole_barrier_ev": null, "percent_with_a_gap": 0.0}, "partly_crystallised": false, "strongest_bragg_peak_of_the_cations": 0.209, "mean_atom_of_the_channel_faces": {"bonds_to_insulator_anions": 2.0, "bonds_to_insulator_cations": 0.0, "bonds_along_the_face": 0.0, "share_with_under_four_bonds": 0.0}, "largest_force_left_ev_angstrom": 0.103, "quench_ps": 13.8, "structure_from_learned_potential": {"lattice_angstrom": [[10.88, 0.0, 0.0], [0.0, 10.88, 0.0], [0.0, 0.0, 30.83]], "sites_fractional": [["Si", 0.9829, 0.9952, 0.4432], ["Si", 0.2523, 0.2777, 0.4426], ["Si", 0.9752, 0.4757, 0.4455], ["Si", 0.2755, 0.7633, 0.4417], ["Si", 0.4669, 0.9863, 0.4466], ["Si", 0.7701, 0.2687, 0.4319], ["Si", 0.4642, 0.4817, 0.4438], ["Si", 0.7736, 0.7851, 0.4479], ["Si", 0.1212, 0.3855, 0.3967], ["Si", 0.3656, 0.1293, 0.4004], ["Si", 0.1264, 0.8769, 0.4015], ["Si", 0.3769, 0.6262, 0.3949], ["Si", 0.616, 0.3815, 0.3986], ["Si", 0.8834, 0.1274, 0.3928], ["Si", 0.6228, 0.8833, 0.403], ["Si", 0.8724, 0.6309, 0.4034], ["Si", 0.0068, 0.2546, 0.3514], ["Si", 0.2477, 0.001, 0.3546], ["Si", 0.0005, 0.7496, 0.3561], ["Si", 0.2491, 0.5036, 0.3521], ["Si", 0.4969, 0.2486, 0.3546], ["Si", 0.748, 0.9996, 0.3539], ["Si", 0.507, 0.7542, 0.3544], ["Si", 0.7487, 0.506, 0.3556], ["Si", 0.125, 0.125, 0.3088], ["Si", 0.375, 0.375, 0.3088], ["Si", 0.125, 0.625, 0.3088], ["Si", 0.375, 0.875, 0.3088], ["Si", 0.625, 0.125, 0.3088], ["Si", 0.875, 0.375, 0.3088], ["Si", 0.625, 0.625, 0.3088], ["Si", 0.875, 0.875, 0.3088], ["Si", 0.0, 0.0, 0.2647], ["Si", 0.25, 0.25, 0.2647], ["Si", 0.0, 0.5, 0.2647], ["Si", 0.25, 0.75, 0.2647], ["Si", 0.5, 0.0, 0.2647], ["Si", 0.75, 0.25, 0.2647], ["Si", 0.5, 0.5, 0.2647], ["Si", 0.75, 0.75, 0.2647], ["Si", 0.125, 0.375, 0.2206], ["Si", 0.375, 0.125, 0.2206], ["Si", 0.125, 0.875, 0.2206], ["Si", 0.375, 0.625, 0.2206], ["Si", 0.625, 0.375, 0.2206], ["Si", 0.875, 0.125, 0.2206], ["Si", 0.625, 0.875, 0.2206], ["Si", 0.875, 0.625, 0.2206], ["Si", 0.0, 0.25, 0.1764], ["Si", 0.25, 0.0, 0.1764], ["Si", 0.0, 0.75, 0.1764], ["Si", 0.25, 0.5, 0.1764], ["Si", 0.5, 0.25, 0.1764], ["Si", 0.75, 0.0, 0.1764], ["Si", 0.5, 0.75, 0.1764], ["Si", 0.75, 0.5, 0.1764], ["Si", 0.125, 0.125, 0.1323], ["Si", 0.375, 0.375, 0.1323], ["Si", 0.125, 0.625, 0.1323], ["Si", 0.375, 0.875, 0.1323], ["Si", 0.625, 0.125, 0.1323], ["Si", 0.875, 0.375, 0.1323], ["Si", 0.625, 0.625, 0.1323], ["Si", 0.875, 0.875, 0.1323], ["Si", 0.0042, 0.9968, 0.087], ["Si", 0.2558, 0.2442, 0.0874], ["Si", 0.9956, 0.503, 0.0902], ["Si", 0.258, 0.7438, 0.0888], ["Si", 0.5002, 0.9989, 0.0879], ["Si", 0.7576, 0.2421, 0.0887], ["Si", 0.5026, 0.4968, 0.0873], ["Si", 0.7499, 0.751, 0.0869], ["Si", 0.1276, 0.3794, 0.0504], ["Si", 0.374, 0.1129, 0.0405], ["Si", 0.1293, 0.863, 0.0458], ["Si", 0.3865, 0.6261, 0.0417], ["Si", 0.6277, 0.3628, 0.0465], ["Si", 0.8878, 0.1263, 0.0415], ["Si", 0.6283, 0.8803, 0.0427], ["Si", 0.8688, 0.6192, 0.0433], ["Si", 0.9935, 0.2859, 0.0024], ["Si", 0.2648, 0.9607, 0.9977], ["Si", 0.0239, 0.7167, 0.003], ["Si", 0.2322, 0.515, 0.0055], ["Si", 0.5296, 0.2172, 0.0016], ["Si", 0.746, 0.0162, 0.9988], ["Si", 0.4919, 0.773, 0.9963], ["Si", 0.7618, 0.4693, 0.0008], ["O", 0.1226, 0.9175, 0.7205], ["Ti", 0.7581, 0.1842, 0.5281], ["Ti", 0.8006, 0.4044, 0.6531], ["O", 0.3117, 0.2285, 0.6338], ["O", 0.0107, 0.0479, 0.4934], ["Ti", 0.3616, 0.3525, 0.9226], ["Al", 0.2375, 0.4055, 0.7576], ["Al", 0.1604, 0.9829, 0.8995], ["O", 0.3126, 0.7919, 0.7195], ["O", 0.2936, 0.4769, 0.5585], ["O", 0.1063, 0.9755, 0.6442], ["O", 0.2453, 0.0045, 0.7887], ["O", 0.9767, 0.0175, 0.8067], ["O", 0.8332, 0.2408, 0.8029], ["O", 0.473, 0.2719, 0.9565], ["Ti", 0.7006, 0.1651, 0.9128], ["O", 0.8832, 0.5404, 0.6823], ["Al", 0.3924, 0.8176, 0.852], ["Ti", 0.1773, 0.2706, 0.8517], ["O", 0.0066, 0.4259, 0.7829], ["O", 0.2177, 0.531, 0.7965], ["O", 0.5539, 0.0602, 0.9004], ["Al", 0.8126, 0.7426, 0.5469], ["O", 0.6751, 0.6777, 0.7953], ["Ti", 0.9828, 0.4924, 0.5538], ["Al", 0.6273, 0.9779, 0.853], ["O", 0.2851, 0.4373, 0.9646], ["O", 0.3319, 0.2119, 0.8802], ["O", 0.7337, 0.7972, 0.592], ["Al", 0.8935, 0.86, 0.9227], ["O", 0.0307, 0.1, 0.5716], ["O", 0.3552, 0.691, 0.5689], ["Al", 0.0536, 0.6009, 0.7977], ["O", 0.1062, 0.7672, 0.8063], ["O", 0.4705, 0.4991, 0.8127], ["Ti", 0.3379, 0.5337, 0.8471], ["O", 0.5007, 0.043, 0.8221], ["O", 0.1302, 0.4077, 0.7129], ["O", 0.8824, 0.8886, 0.4544], ["O", 0.9052, 0.2711, 0.5355], ["O", 0.0031, 0.3245, 0.8638], ["Al", 0.9166, 0.6944, 0.7004], ["Al", 0.8951, 0.394, 0.8238], ["Ti", 0.7365, 0.1233, 0.6795], ["O", 0.5152, 0.6192, 0.7337], ["O", 0.5456, 0.189, 0.6709], ["O", 0.0609, 0.2299, 0.6527], ["O", 0.3493, 0.2401, 0.5475], ["O", 0.7864, 0.7797, 0.8903], ["O", 0.3105, 0.9477, 0.8753], ["O", 0.1101, 0.1329, 0.8834], ["Al", 0.836, 0.0825, 0.8139], ["O", 0.7412, 0.7516, 0.4972], ["O", 0.8669, 0.3715, 0.4505], ["O", 0.0244, 0.4969, 0.4949], ["O", 0.9154, 0.4115, 0.6083], ["O", 0.8551, 0.1865, 0.9302], ["O", 0.8814, 0.382, 0.9915], ["O", 0.6968, 0.9814, 0.6567], ["Al", 0.2787, 0.1376, 0.7595], ["O", 0.7639, 0.0633, 0.8667], ["Ti", 0.7438, 0.8222, 0.6474], ["O", 0.7486, 0.4425, 0.796], ["O", 0.6697, 0.3124, 0.8903], ["Al", 0.4265, 0.112, 0.6394], ["O", 0.6873, 0.4952, 0.9568], ["O", 0.1853, 0.7452, 0.6334], ["O", 0.799, 0.7884, 0.7184], ["O", 0.4962, 0.0497, 0.4924], ["Ti", 0.2635, 0.5871, 0.6093], ["O", 0.4615, 0.464, 0.8977], ["O", 0.2437, 0.6805, 0.4843], ["O", 0.2354, 0.4146, 0.8758], ["O", 0.7213, 0.1821, 0.4709], ["O", 0.6713, 0.5911, 0.8756], ["O", 0.2321, 0.27, 0.7939], ["Ti", 0.6017, 0.526, 0.7792], ["Ti", 0.2145, 0.8562, 0.7677], ["Ti", 0.9731, 0.2419, 0.6036], ["O", 0.3721, 0.7908, 0.7964], ["O", 0.7113, 0.9751, 0.7973], ["Al", 0.4903, 0.2666, 0.7175], ["O", 0.3475, 0.3515, 0.7183], ["O", 0.5601, 0.7313, 0.9522], ["Ti", 0.2342, 0.8784, 0.6695], ["O", 0.4378, 0.1375, 0.7491], ["O", 0.4865, 0.5555, 0.4894], ["O", 0.8552, 0.5887, 0.5533], ["O", 0.0215, 0.8969, 0.8852], ["O", 0.3597, 0.3775, 0.4572], ["Al", 0.9957, 0.2267, 0.9106], ["O", 0.6204, 0.2408, 0.5518], ["O", 0.0715, 0.2629, 0.9585], ["O", 0.8602, 0.7916, 0.8096], ["O", 0.3727, 0.8709, 0.4564], ["O", 0.1876, 0.1645, 0.714], ["O", 0.8932, 0.0751, 0.6984], ["O", 0.0828, 0.6044, 0.5828], ["Al", 0.7945, 0.6675, 0.8412], ["O", 0.8396, 0.3373, 0.7144], ["O", 0.395, 0.5901, 0.6489], ["O", 0.927, 0.5675, 0.8376], ["Al", 0.0611, 0.2031, 0.5227], ["Ti", 0.4797, 0.1456, 0.5427], ["O", 0.7965, 0.032, 0.5458], ["Al", 0.6335, 0.733, 0.9029], ["O", 0.1052, 0.3161, 0.5666], ["Al", 0.7307, 0.8216, 0.7691], ["O", 0.4787, 0.0579, 0.5903], ["O", 0.335, 0.6773, 0.8721], ["Al", 0.4166, 0.0776, 0.8705], ["O", 0.5928, 0.3747, 0.7424], ["Al", 0.2161, 0.3049, 0.6734], ["Al", 0.9903, 0.8722, 0.827], ["O", 0.1657, 0.2322, 0.4815], ["Al", 0.0376, 0.7505, 0.6054], ["O", 0.0069, 0.626, 0.7421], ["Al", 0.9484, 0.9841, 0.5439], ["O", 0.5701, 0.8806, 0.7478], ["O", 0.8051, 0.2307, 0.6369], ["O", 0.3571, 0.98, 0.6635], ["O", 0.9695, 0.7715, 0.9595], ["O", 0.6113, 0.7273, 0.6618], ["Al", 0.4543, 0.7696, 0.7468], ["O", 0.6491, 0.4646, 0.6514], ["O", 0.795, 0.9547, 0.9542], ["Ti", 0.5408, 0.5859, 0.6721], ["O", 0.3785, 0.8676, 0.9846], ["Ti", 0.0573, 0.0681, 0.6883], ["Ti", 0.3487, 0.5997, 0.5224], ["Al", 0.6276, 0.4607, 0.9057], ["O", 0.962, 0.8282, 0.5599], ["O", 0.1295, 0.6151, 0.9896], ["Al", 0.5658, 0.0391, 0.767], ["O", 0.6767, 0.1496, 0.7406], ["O", 0.9272, 0.7645, 0.6485], ["O", 0.1911, 0.9954, 0.9542], ["O", 0.2196, 0.4325, 0.6327], ["Ti", 0.9738, 0.4496, 0.7255], ["Al", 0.7367, 0.3002, 0.7597], ["O", 0.6471, 0.1299, 0.981], ["O", 0.5528, 0.8312, 0.8658], ["Al", 0.2649, 0.327, 0.5855]]}, "structure_after_r2scan": {"lattice_angstrom": [[10.88, 0.0, 0.0], [0.0, 10.88, 0.0], [0.0, 0.0, 30.83]], "sites_fractional": [["Si", 0.9815, 0.9935, 0.4419], ["Si", 0.25, 0.2766, 0.4417], ["Si", 0.9738, 0.4747, 0.444], ["Si", 0.2754, 0.7625, 0.44], ["Si", 0.4652, 0.9853, 0.4455], ["Si", 0.7695, 0.2679, 0.4306], ["Si", 0.4621, 0.4811, 0.4422], ["Si", 0.7725, 0.7842, 0.4462], ["Si", 0.1202, 0.3852, 0.396], ["Si", 0.3642, 0.1284, 0.4001], ["Si", 0.1257, 0.8764, 0.401], ["Si", 0.3766, 0.626, 0.3938], ["Si", 0.6148, 0.381, 0.3983], ["Si", 0.8827, 0.1266, 0.392], ["Si", 0.6215, 0.8835, 0.4026], ["Si", 0.8716, 0.6307, 0.4026], ["Si", 0.0063, 0.2542, 0.351], ["Si", 0.2475, 0.0003, 0.3542], ["Si", 0.0, 0.7495, 0.3556], ["Si", 0.2488, 0.5028, 0.3516], ["Si", 0.4959, 0.2479, 0.3544], ["Si", 0.7475, 0.9985, 0.3535], ["Si", 0.5069, 0.7542, 0.3538], ["Si", 0.7483, 0.5046, 0.3552], ["Si", 0.125, 0.125, 0.3088], ["Si", 0.375, 0.375, 0.3088], ["Si", 0.125, 0.625, 0.3088], ["Si", 0.375, 0.875, 0.3088], ["Si", 0.625, 0.125, 0.3088], ["Si", 0.875, 0.375, 0.3088], ["Si", 0.625, 0.625, 0.3088], ["Si", 0.875, 0.875, 0.3088], ["Si", 0.0, 0.0, 0.2647], ["Si", 0.25, 0.25, 0.2647], ["Si", 0.0, 0.5, 0.2647], ["Si", 0.25, 0.75, 0.2647], ["Si", 0.5, 0.0, 0.2647], ["Si", 0.75, 0.25, 0.2647], ["Si", 0.5, 0.5, 0.2647], ["Si", 0.75, 0.75, 0.2647], ["Si", 0.125, 0.375, 0.2206], ["Si", 0.375, 0.125, 0.2206], ["Si", 0.125, 0.875, 0.2206], ["Si", 0.375, 0.625, 0.2206], ["Si", 0.625, 0.375, 0.2206], ["Si", 0.875, 0.125, 0.2206], ["Si", 0.625, 0.875, 0.2206], ["Si", 0.875, 0.625, 0.2206], ["Si", 0.0, 0.25, 0.1764], ["Si", 0.25, 0.0, 0.1764], ["Si", 0.0, 0.75, 0.1764], ["Si", 0.25, 0.5, 0.1764], ["Si", 0.5, 0.25, 0.1764], ["Si", 0.75, 0.0, 0.1764], ["Si", 0.5, 0.75, 0.1764], ["Si", 0.75, 0.5, 0.1764], ["Si", 0.125, 0.125, 0.1323], ["Si", 0.375, 0.375, 0.1323], ["Si", 0.125, 0.625, 0.1323], ["Si", 0.375, 0.875, 0.1323], ["Si", 0.625, 0.125, 0.1323], ["Si", 0.875, 0.375, 0.1323], ["Si", 0.625, 0.625, 0.1323], ["Si", 0.875, 0.875, 0.1323], ["Si", 0.0035, 0.9974, 0.0868], ["Si", 0.255, 0.2451, 0.0872], ["Si", 0.9952, 0.503, 0.0898], ["Si", 0.2568, 0.7448, 0.0884], ["Si", 0.4999, 0.9989, 0.0875], ["Si", 0.7564, 0.2428, 0.0882], ["Si", 0.502, 0.4973, 0.0871], ["Si", 0.7498, 0.7508, 0.0866], ["Si", 0.1268, 0.3794, 0.0494], ["Si", 0.3724, 0.1133, 0.0395], ["Si", 0.1277, 0.864, 0.0448], ["Si", 0.3853, 0.6264, 0.0411], ["Si", 0.627, 0.3645, 0.0454], ["Si", 0.8866, 0.1268, 0.0407], ["Si", 0.6272, 0.8795, 0.0418], ["Si", 0.8684, 0.6195, 0.0423], ["Si", 0.9918, 0.2865, 0.0017], ["Si", 0.2646, 0.9604, 0.997], ["Si", 0.0237, 0.717, 0.0021], ["Si", 0.23, 0.5171, 0.005], ["Si", 0.5284, 0.2183, 0.0009], ["Si", 0.7443, 0.0166, 0.998], ["Si", 0.4892, 0.7735, 0.9958], ["Si", 0.7623, 0.469, 0.9997], ["O", 0.1191, 0.9143, 0.7191], ["Ti", 0.7564, 0.182, 0.5271], ["Ti", 0.7986, 0.4035, 0.6522], ["O", 0.3068, 0.2241, 0.6331], ["O", 0.0102, 0.046, 0.4924], ["Ti", 0.3577, 0.3523, 0.9223], ["Al", 0.2371, 0.407, 0.757], ["Al", 0.1568, 0.9832, 0.899], ["O", 0.3091, 0.7901, 0.7186], ["O", 0.2863, 0.4753, 0.557], ["O", 0.1038, 0.9777, 0.6435], ["O", 0.2411, 0.004, 0.7865], ["O", 0.9708, 0.0162, 0.8044], ["O", 0.8267, 0.2396, 0.8016], ["O", 0.4732, 0.2728, 0.9549], ["Ti", 0.6955, 0.1663, 0.9126], ["O", 0.8815, 0.539, 0.6808], ["Al", 0.3889, 0.8173, 0.8515], ["Ti", 0.1748, 0.271, 0.8507], ["O", 0.001, 0.4191, 0.7812], ["O", 0.2123, 0.5312, 0.7952], ["O", 0.5497, 0.0605, 0.899], ["Al", 0.809, 0.7396, 0.5453], ["O", 0.6699, 0.6775, 0.7936], ["Ti", 0.9791, 0.4881, 0.5522], ["Al", 0.6228, 0.9783, 0.8525], ["O", 0.2833, 0.44, 0.9632], ["O", 0.3304, 0.2132, 0.8783], ["O", 0.7332, 0.7926, 0.5914], ["Al", 0.8904, 0.8594, 0.9223], ["O", 0.0239, 0.0971, 0.5712], ["O", 0.3501, 0.6883, 0.5675], ["Al", 0.0525, 0.6005, 0.7971], ["O", 0.1017, 0.7679, 0.8048], ["O", 0.463, 0.4973, 0.81], ["Ti", 0.3376, 0.5318, 0.8486], ["O", 0.4971, 0.0432, 0.8209], ["O", 0.1292, 0.4071, 0.7122], ["O", 0.8804, 0.8882, 0.4536], ["O", 0.9036, 0.2711, 0.5343], ["O", 0.9973, 0.3235, 0.8626], ["Al", 0.9134, 0.6923, 0.6998], ["Al", 0.8911, 0.3928, 0.8231], ["Ti", 0.7327, 0.1212, 0.6783], ["O", 0.5121, 0.6183, 0.732], ["O", 0.5414, 0.1875, 0.6691], ["O", 0.0576, 0.2302, 0.6528], ["O", 0.3501, 0.241, 0.5475], ["O", 0.7845, 0.7781, 0.8893], ["O", 0.306, 0.9484, 0.8732], ["O", 0.1068, 0.1328, 0.8822], ["Al", 0.8313, 0.0822, 0.8135], ["O", 0.7391, 0.7488, 0.4955], ["O", 0.8667, 0.3698, 0.4492], ["O", 0.0229, 0.4941, 0.4939], ["O", 0.9117, 0.4082, 0.6069], ["O", 0.8511, 0.185, 0.9276], ["O", 0.8807, 0.3816, 0.9883], ["O", 0.6943, 0.9799, 0.6544], ["Al", 0.2771, 0.1388, 0.7588], ["O", 0.7582, 0.0637, 0.8654], ["Ti", 0.7404, 0.8193, 0.6468], ["O", 0.7451, 0.4423, 0.794], ["O", 0.6668, 0.3126, 0.8887], ["Al", 0.4228, 0.1094, 0.6383], ["O", 0.6886, 0.496, 0.9551], ["O", 0.1805, 0.7453, 0.6315], ["O", 0.794, 0.786, 0.7168], ["O", 0.4953, 0.05, 0.4913], ["Ti", 0.2593, 0.5866, 0.6072], ["O", 0.4588, 0.4635, 0.8956], ["O", 0.2415, 0.6779, 0.4825], ["O", 0.2302, 0.4159, 0.8749], ["O", 0.7203, 0.1825, 0.4701], ["O", 0.6672, 0.5906, 0.8739], ["O", 0.2317, 0.2706, 0.7924], ["Ti", 0.597, 0.5252, 0.7784], ["Ti", 0.2131, 0.8545, 0.767], ["Ti", 0.9714, 0.2381, 0.6035], ["O", 0.3697, 0.7916, 0.7954], ["O", 0.7071, 0.9746, 0.7959], ["Al", 0.4881, 0.2652, 0.7161], ["O", 0.345, 0.3498, 0.7168], ["O", 0.5561, 0.7302, 0.9511], ["Ti", 0.2301, 0.8772, 0.6687], ["O", 0.4356, 0.1363, 0.7475], ["O", 0.4838, 0.5544, 0.4885], ["O", 0.8526, 0.5857, 0.5516], ["O", 0.0177, 0.8975, 0.8838], ["O", 0.3572, 0.3775, 0.4557], ["Al", 0.993, 0.227, 0.9097], ["O", 0.6187, 0.2368, 0.5514], ["O", 0.0686, 0.2609, 0.9575], ["O", 0.8558, 0.7909, 0.8081], ["O", 0.3723, 0.8691, 0.4558], ["O", 0.1859, 0.1624, 0.7131], ["O", 0.8898, 0.0733, 0.6964], ["O", 0.0791, 0.6011, 0.5819], ["Al", 0.7907, 0.667, 0.8402], ["O", 0.8359, 0.3365, 0.7128], ["O", 0.3928, 0.59, 0.6469], ["O", 0.9233, 0.5667, 0.835], ["Al", 0.0581, 0.2008, 0.5218], ["Ti", 0.4779, 0.1427, 0.5423], ["O", 0.793, 0.0279, 0.5429], ["Al", 0.6311, 0.7323, 0.9024], ["O", 0.103, 0.3109, 0.5665], ["Al", 0.7268, 0.8211, 0.7682], ["O", 0.4747, 0.0523, 0.5894], ["O", 0.3301, 0.6784, 0.8713], ["Al", 0.4126, 0.0778, 0.8696], ["O", 0.5898, 0.3739, 0.7405], ["Al", 0.2146, 0.3038, 0.6732], ["Al", 0.9854, 0.8724, 0.8261], ["O", 0.164, 0.2325, 0.4812], ["Al", 0.0325, 0.746, 0.6043], ["O", 0.0034, 0.6228, 0.7413], ["Al", 0.945, 0.9808, 0.5423], ["O", 0.5664, 0.88, 0.7459], ["O", 0.8015, 0.2278, 0.6354], ["O", 0.3534, 0.9781, 0.663], ["O", 0.9693, 0.7721, 0.9582], ["O", 0.6051, 0.7275, 0.66], ["Al", 0.4514, 0.768, 0.7458], ["O", 0.6473, 0.4651, 0.65], ["O", 0.7915, 0.9553, 0.9528], ["Ti", 0.537, 0.5847, 0.671], ["O", 0.3768, 0.8674, 0.9822], ["Ti", 0.0553, 0.0653, 0.6887], ["Ti", 0.345, 0.5963, 0.5204], ["Al", 0.6244, 0.4608, 0.9051], ["O", 0.9589, 0.8246, 0.5585], ["O", 0.1283, 0.6156, 0.9873], ["Al", 0.5628, 0.0378, 0.7661], ["O", 0.673, 0.1487, 0.7389], ["O", 0.9239, 0.7615, 0.6476], ["O", 0.191, 0.9959, 0.9531], ["O", 0.2188, 0.4301, 0.6317], ["Ti", 0.972, 0.4472, 0.7248], ["Al", 0.7329, 0.3003, 0.7583], ["O", 0.6451, 0.1301, 0.9795], ["O", 0.5501, 0.8303, 0.8646], ["Al", 0.2621, 0.3251, 0.5854]]}, "definitions": "The barrier for holes is the channel's valence edge less the insulator's, and that for electrons is the insulator's conduction edge less the channel's. By our own rule, the glass's valence edge passes over one filled level for every 20 anions, which in oxides usually puts it 0.2 to 0.7 eV under the highest, and with nitrogen can put it further. Its conduction edge passes over up to as many empty levels that are spread over fewer than ten atoms.", "run_times": ["r²SCAN and HSE06 on the channel's crystal in our DFT code (8 atoms): 26 s on 16 vCPUs (Intel Xeon).", "melt, quench and vibrations of the glass with PET-MAD, 6 runs (116 atoms): 2,642 to 3,675 s each on 4 vCPUs (AMD EPYC).", "r²SCAN relaxation of the glass in our DFT code, 6 runs (116 atoms): 158 to 396 s each on 16 vCPUs (AMD EPYC, Intel Xeon).", "levels of the glass in our DFT code, once with HSE06 and twice with dielectric-dependent PBE0, 6 runs (116 atoms): 231 to 496 s each on 16 vCPUs (AMD EPYC, Intel Xeon).", "melt and quench of the insulator on the channel with PET-MAD, 10 runs (231 atoms): 546 to 1,390 s each on 16 vCPUs (AMD EPYC, Intel Xeon).", "r²SCAN relaxation of the stack in our DFT code, 10 runs (231 atoms): 134 to 501 s each on 16 vCPUs (AMD EPYC, Intel Xeon)."]}